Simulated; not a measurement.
{"formula": "CdAlIO6", "space_group": "P-31c", "property": "orbital make-up of the electronic states", "method": {"name": "r²SCAN, with Löwdin's projections of the states", "program": "our DFT code", "known_error": "In our tests on 61 crystals, our DFT code and VASP agreed within 0.05 eV on a centre and 1 point on a share nine times in ten, but another choice of orbitals often changes a share by 10 to 60% of itself, and typically moves a centre by 0.1 eV, or by 0.3 for an early metal's d and 0.7 for a metal's p."}, "notes": ["Our DFT code projects the states on free atoms' orbitals, made orthogonal by Löwdin's method, and our own script averages over energy, so counts and shares are approximate.", "A shell's centre is the mean energy of the middle 80% of its filled states, over all its element's atoms, and its marks are the means around their 10% and 90% points. Its count includes its share of the bonds, so a formally empty shell has one too.", "What a shell has below the lowest energy that is counted, as in the 2s bands of N, O and F, is left out, so its count can be short.", "In our tests against measurement (in arXiv:1505.05245 and arXiv:2007.11150), r²SCAN put the d states of Zn and Cd 1.6 to 3.2 eV too high.", "Energies are from the valence-band top, and states are counted down to −12 eV, or −17 for Cd 4d. A shell may have gaps between its marks, so its centre is a mean and needn't be a level. Weight in a distant band can pull a mark far out, and the centre too.", "The shares of the highest filled and the lowest empty state are means over any states that are degenerate with them. Those within 0.3 eV can differ, since a flatter band nearby can outweigh that state.", "These states are calculated without spin–orbit coupling, which would split I 5p.", "The remaining notes are on the crystal's structure and ground state.", "The gap in r²SCAN is typically 20 to 30% too narrow, by our tests."], "caution": "Some of these results are doubtful; see the notes after them.", "values": {"filled_shells": {"Cd 4d": {"electrons_per_atom": 9.9, "centre_eV": -5.51, "lower_mark_eV": -6.4, "upper_mark_eV": -3.8}, "Al 3p": {"electrons_per_atom": 0.7, "centre_eV": -3.89, "lower_mark_eV": -7.0, "upper_mark_eV": -1.9}, "I 5p": {"electrons_per_atom": 1.5, "centre_eV": -5.94, "lower_mark_eV": -6.7, "upper_mark_eV": -4.1}, "O 2p": {"electrons_per_atom": 5.1, "centre_eV": -2.3, "lower_mark_eV": -6.0, "upper_mark_eV": -0.3}}, "shares_within_0.3_eV_of_the_valence_band_top_percent": {"O 2p": 95, "Cd 4d": 3, "the rest": 2}, "shares_within_0.3_eV_of_the_conduction_band_bottom_percent": {"O 2p": 34, "the rest": 65}, "shares_of_the_highest_filled_state_percent": {"O 2p": 92, "Cd 4d": 6, "the rest": 2}, "shares_of_the_lowest_empty_state_percent": {"O 2p": 30, "the rest": 70}}, "structure": {"cell": {"a": 5.004, "c": 9.73}, "sites": [["Cd", "2b", 0, 0, 0], ["Al", "2c", "1/3", "2/3", 0.25], ["I", "2d", "2/3", "1/3", 0.25], ["O", "12i", 0.0034, 0.3732, 0.643]], "relaxed_in": "r²SCAN", "starting_structure": "a calculated one from the Alexandria database"}, "ground_state": {"method": "r²SCAN", "program": "our DFT code", "energy_above_hull_meV_per_atom": 0, "magnetic_order": "none"}, "notes_on_the_results": {"notes": ["The rest of the states lies in shells that aren't named, such as most elements' outer s, or in no orbital, as between the atoms. At the conduction-band bottom it is so large that the named shells are a poor description. Most metals' empty p shells aren't projected on, so their neighbours' counts and shares take in part of that weight."]}, "run_times": {"this_property": ["Our DFT code, r²SCAN single point with density of states (18 atoms, 108 k-points, 1,014-point k-mesh for the density of states): 23 s on 16 vCPUs (Intel Xeon)."]}}